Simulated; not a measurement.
{"formula": "C6H18Cl4CoN2", "space_group": "P-1", "property": "effective masses", "method": {"name": "r²SCAN+rVV10 without spin–orbit coupling or phonons, as the bare bands' conductivity masses, averaged over each edge's carriers at 300 K", "program": "The DFT code and BoltzTraP2 26.3.1"}, "notes": ["A carrier's mass is the harmonic mean over directions.", "The distance to the next band is the least at one k-point, among the states within 0.1 eV of the edge.", "A density-of-states mass is that of one band with both spins which would hold as many carriers.", "The moments are held in their order, which a real crystal may have lost at 300 K. Another order, even of nearly the same energy, can halve or double a heavy mass.", "Values are capped at 50 mₑ. A heavier mass is only rough, and the interpolation's noise can make it far too light.", "Coordinates of k are in the reciprocal axes of the conventional cell.", "The remaining notes are on the crystal's structure and ground state.", "Without a U, the gap in r²SCAN+rVV10 of a compound with moments on an open d shell can be several times too narrow.", "r²SCAN+rVV10 can choose the wrong magnetic order, or give one to a crystal that really has none."], "caution": "Some of these results are doubtful; see the notes after them.", "structure": {"cell": {"a": 7.214, "b": 9.714, "c": 9.579, "alpha": 77.96, "beta": 92.63, "gamma": 91.63}, "sites": [["N", "2i", 0.2271, 0.1222, 0.1005], ["N", "2i", 0.2903, 0.7773, 0.4917], ["H", "2i", 0.0376, 0.361, 0.4557], ["H", "2i", 0.0619, 0.528, 0.3456], ["H", "2i", 0.113, 0.1257, 0.1606], ["H", "2i", 0.1861, 0.7984, 0.4133], ["H", "2i", 0.1523, 0.3957, 0.0968], ["H", "2i", 0.2308, 0.5631, 0.721], ["H", "2i", 0.1773, 0.1282, -0.0029], ["H", "2i", 0.2449, 0.8018, 0.5844], ["H", "2i", 0.2323, 0.3796, 0.9301], ["H", "2i", 0.2728, 0.4245, 0.6355], ["H", "2i", 0.2905, 0.0265, 0.1352], ["H", "2i", 0.3996, 0.8439, 0.458], ["H", "2i", 0.3517, 0.6006, 0.4121], ["H", "2i", 0.3416, 0.601, 0.0053], ["H", "2i", 0.3982, 0.2334, 0.2212], ["H", "2i", 0.4902, 0.6252, 0.5621], ["H", "2i", 0.4601, 0.5028, 0.155], ["H", "2i", 0.483, 0.2195, 0.0545], ["Co", "2i", 0.234, 0.0656, 0.7067], ["C", "2i", 0.0166, 0.5319, 0.5659], ["C", "2i", 0.2201, 0.5318, 0.6176], ["C", "2i", 0.2769, 0.3807, 0.0408], ["C", "2i", 0.3483, 0.6275, 0.517], ["C", "2i", 0.3609, 0.2402, 0.1085], ["C", "2i", 0.4147, 0.5024, 0.044], ["Cl", "2i", -0.0001, 0.8208, 0.2185], ["Cl", "2i", 0.1777, 0.8333, 0.793], ["Cl", "2i", 0.262, 0.1118, 0.4688], ["Cl", "2i", 0.4969, 0.1412, 0.8042]], "relaxed_in": "r²SCAN+rVV10", "starting_structure": "a measured one from the Crystallography Open Database"}, "values": {"electron_mass_mₑ": "over 50", "electron_masses_by_direction_mₑ": {"at 19° from a": "over 50", "at 17° from [101]": "over 50", "normal to the ac plane": "over 50"}, "electron_density_of_states_mass_mₑ": 15, "effective_density_of_conduction_states_at_300_K_per_cm3": 1.5e+21, "conduction_bottom_at": "zone-boundary point k = (0.5, −0.5, 0)", "distance_to_the_next_conduction_band_of_its_spin_eV": 0.0, "distance_to_the_conduction_bottom_of_the_other_spin_eV": 2.18, "hole_mass_mₑ": "over 50", "hole_masses_by_direction_mₑ": {"at 4° from a": 27, "at 7° from c": "over 50", "normal to the ac plane": "over 50"}, "hole_density_of_states_mass_mₑ": 14, "effective_density_of_valence_states_at_300_K_per_cm3": 1.3e+21, "valence_top_at": "zone-boundary point k = (0.5, 0, 0)", "distance_to_the_next_valence_band_of_its_spin_eV": 0.0, "distance_to_the_valence_top_of_the_other_spin_eV": 0.84}, "ground_state": {"method": "r²SCAN+rVV10", "program": "dft", "energy_above_hull_meV_per_atom": 49, "magnetic_order": "ferromagnetic", "kind_of_order_is_decided_in_this_method": false}, "notes_on_the_results": {"notes": ["The conduction band comes within 0.02 eV of its bottom at the zone-boundary point k = (0.5, 0, 0) too.", "Electrons, whose edge lies at the zone-boundary point k = (0.5, −0.5, 0): 54 mₑ at 19° from a, 160 at 17° from [101] and 2600 normal to the ac plane, with a harmonic mean of 120. Their band comes within 0.02 eV of that edge at the zone-boundary point k = (0.5, 0, 0), where the gap counts as direct. Their density-of-states mass, that of one band with both spins which would hold as many carriers as all their valleys do, is 15.2 mₑ. At the edge's own wavevector, the next band of its spin lies 0.03 eV higher. Among the states within 0.1 eV of the edge, that vertical distance falls to zero. The other spin's edge lies about 2.18 eV higher.", "Holes, whose edge lies at the zone-boundary point k = (0.5, 0, 0): 26.9 mₑ at 4° from a, 99 at 7° from c and 2600 normal to the ac plane, with a harmonic mean of 63. Their density-of-states mass, that of one band with both spins which would hold as many carriers as all their valleys do, is 14.2 mₑ. At the edge's own wavevector, the next band of its spin lies 0.02 eV lower. Among the states within 0.1 eV of the edge, that vertical distance falls to zero. The other spin's edge lies about 0.84 eV lower.", "HSE06 puts the valence top at zone-boundary point k = (0.5, −0.5, 0), so the holes' masses may differ from these.", "The gap of these bands, 2.21 eV, is well under HSE06's, 4.77, but HSE06 can overstate the gaps of such compounds, so either may be the nearer.", "The remaining notes are on the crystal's structure and ground state.", "Its volume ends 6% smaller than in the measured structure from which it began. The calculation leaves out thermal and zero-point expansion.", "The magnetic order is undecided, since the lowest states are too close to rank with confidence."], "on_the_method": {"known_error": "We have no test on magnets or on crystals of molecules or on bands as narrow as its electrons' and holes', whose masses depend strongly on the functional, and whose real carriers often hop as small polarons."}}, "run_times": {"this_property": ["r²SCAN+rVV10 single point with band energies, 5 runs (62 atoms, 64 k-points, spin-polarised): from 34 s (bands at 28 k-points) to 95 s (bands at 320 k-points) on 16 vCPUs, summing to 5.2 min.", "BoltzTraP2, band interpolation and Boltzmann transport (62 atoms, 10 bands, 46 irreducible k-points): 3 s on 4 vCPUs (AMD EPYC).", "Together these used 83 vCPU-minutes."]}}